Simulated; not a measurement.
{"formula": "La8SnBi3Te4", "space_group": "R-3m", "property": "plasma frequency and Fermi velocity", "method": {"name": "r²SCAN+rVV10", "program": "The DFT code and BoltzTraP2 26.3.1", "known_error": "In our tests on 28 metals, its plasma frequencies missed the measured ones by 13% in the median and were mostly too high, most of all in the magnets Fe and FeSn, at 1.7 and 2.6 times the measured."}, "notes": ["BoltzTraP2 interpolated the bands from 288 irreducible k-points. The sums over the Fermi surface are at 300 K, without spin–orbit coupling. The plasma frequency is Drude's, unscreened. All electrons are taken to have one mean free path λ, which isn't calculated. Correlations that make electrons heavier are left out."], "structure": {"cell": {"a": 9.276, "c": 22.585}, "sites": [["La", "6c", 0, 0, 0.251], ["La", "18h", 0.1642, 0.8358, 0.0814], ["Sn", "3a", 0, 0, 0], ["Bi", "9e", 0.5, 0, 0], ["Te", "3b", 0, 0, 0.5], ["Te", "9d", 0.5, 0, 0.5]], "relaxed_in": "r²SCAN+rVV10", "starting_structure": "a calculated one from the Alexandria database"}, "values": {"plasma_frequency_eV": 3.49, "rms_fermi_velocity_1e5_m_per_s": 6.5, "resistivity_times_mean_free_path_1e-16_ohm_m2": 26.7, "lowest_plasma_frequency_eV": 3.46, "highest_plasma_frequency_eV": 3.55, "resistivity_times_mean_free_path_along_best_axis_1e-16_ohm_m2": 26.2, "resistivity_times_mean_free_path_along_worst_axis_1e-16_ohm_m2": 26.9}, "ground_state": {"method": "r²SCAN+rVV10", "program": "dft", "energy_above_hull_meV_per_atom": 7, "magnetic_order": "none"}, "notes_on_the_results": {"notes": ["The plasma frequency is 3.46 eV in the ab plane and 3.55 along c, with a root mean square of 3.49. On their own k-mesh, these sums have 0.39 states per eV and atom at the Fermi level.", "The resistivity times λ is 26.9 × 10⁻¹⁶ Ω m² in the ab plane and 26.2 along c, with a harmonic mean of 26.7."]}, "run_times": {"this_property": ["r²SCAN+rVV10 single point with band energies, 7 runs (16 atoms, 108 k-points): from 36 s (bands at 44 k-points) to 3.8 min (bands at 320 k-points) on 16 vCPUs (Intel Xeon), summing to 11 min.", "BoltzTraP2, band interpolation and Boltzmann transport, 4 runs (16 atoms, 6 bands): from 2 s (19 irreducible k-points) to 5 s (288 irreducible k-points) on 4 vCPUs (AMD EPYC), summing to 12 s.", "Together these used 2.9 vCPU-hours."]}}